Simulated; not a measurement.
{"formula": "GeO2", "space_group": "P3_121", "property": "point defect", "of": {"defect": "Tb on Ge's site"}, "method": {"name": "r²SCAN supercell at one k-point, searched from several starting structures in PBEsol, relaxed in VASP, given its energies by single points in our DFT code, corrected for its size, and set against HSE06's band edges, with VASP's changes of energy in a larger supercell of 162 atoms, with the 4f electrons of Tb held in the core, as many as Tb³⁺ has", "program": "VASP 6.6.1 for the supercells' structures, with our DFT code for their energies, our DFT code for the band edges and the permittivity, and pydefect 0.10.1 for the correction", "known_error": "This sort of defect wasn't checked systematically, but donors' levels deeper than 0.1 eV were 0.4 eV from measured ones on average, and anion vacancies' 0.6 eV; any level at which the 4f shell of Tb gains or loses an electron is missing, and so is any charge that needs one, and localised holes were up to 0.8 eV too deep; formation energies were 0.5 eV off for Schottky and Frenkel pairs, nearly all in halides, and a like calculation of neutral oxygen vacancies was 0.8 eV off; those tests had no larger supercell. All those tests but the oxygen vacancies' had VASP's energies for the supercells, and not our DFT code's. The cells weren't relaxed again in our DFT code, which would usually change the energies only slightly. A capture's relaxation and emission peak are more sensitive to that."}, "notes": ["Charges from +3 to −1 were calculated, in a supercell of 72 atoms whose images lie 10.0 Å apart. There, at one mean-value k-point, away from Γ, VASP relaxed 29 defect structures with PBEsol, and then, with r²SCAN, the best at each charge that the defect held. A relaxation stops, often at its first step in the second functional, once it is predicted to gain under 4 meV more in the first or 8 meV in the second, and that gain is counted. One that runs out of steps may have up to 50 meV left. The size correction (after Kumagai and Oba) uses a static permittivity of 5.9 to 6.0 by axis.", "O₂ is taken as no richer than at 1000 K and 1 bar, and all else is at 0 K.", "The remaining notes are on the crystal's structure and ground state.", "A real form can lie above another if it is made at high pressure or temperature. DFT can also misrank two forms, as r²SCAN puts rutile above anatase, and hcp Co above bcc.", "The gap in r²SCAN is typically 20 to 30% too narrow, by our tests."], "caution": "Some of these results are doubtful; see the notes after them.", "values": {"host_band_gap_eV": 5.46, "stable_charges": [3, 2, 0, -1], "further_charges_may_be_stable": true, "transition_levels": [{"charges": "+3/+2", "above_valence_band_eV": 0.99, "below_conduction_band_eV": 4.48}, {"charges": "+2/0", "above_valence_band_eV": null, "below_conduction_band_eV": null}, {"charges": "0/-1", "above_valence_band_eV": 2.35, "below_conduction_band_eV": 3.12, "kind": "hole localised at the defect"}], "formation_energy_with_fermi_level_at_valence_band_top_eV": {"+3": 0.27, "+2": 1.25, "+1": 2.59, "0": 3.83, "-1": 6.18}, "formation_energy_with_fermi_level_in_mid_gap_eV": 3.44, "growth_for_these_energies": {"favours_the_defect": "most", "chemical_potentials_from_elements_at_0_K_eV": {"Tb": -8.76, "Ge": -3.08}, "in_equilibrium_with": ["O₂ gas at 1000 K and 1 bar", "solid Tb₂Ge₂O₇ from the Materials Project"]}, "unpaired_electrons_outside_4f_shells": {"+3": 0, "+2": 1, "0": 1, "-1": 0}}, "structure": {"cell": {"a": 4.988, "c": 5.676}, "sites": [["Ge", "3a", 0.4511, 0, "1/3"], ["O", "6c", 0.093, 0.6969, 0.4233]], "relaxed_in": "r²SCAN", "starting_structure": "a measured one from the Crystallography Open Database"}, "ground_state": {"method": "r²SCAN", "program": "our DFT code", "energy_above_hull_meV_per_atom": 58, "magnetic_order": "none"}, "notes_on_the_results": {"notes": ["Aligned by the mean electrostatic potential, HSE06's valence-band top lies 0.86 eV below r²SCAN's, and its conduction-band bottom 0.37 eV above r²SCAN's, whose gap is 4.23 eV with the supercell's settings. Unless it is said below, a deep level stays put while those edges move, so its depth changes by that edge's shift.", "The formation energies and levels are from single points in our DFT code with r²SCAN, at the same k-point, on the structures that VASP relaxed: the perfect cell's and the defect's at charges of +3, +2, +1, 0 and −1, and also as the trapped hole distorts it. The elements' energies are our DFT code's too, as the chemical potentials are. The structures, the spins, the orbitals that decide which states count, the changes in the larger supercell and the relaxation that follows a capture are VASP's. So are r²SCAN's own gap and band edges above, and the energy by which the perfect crystal traps a carrier, which therefore compares only roughly with the energies here. Our DFT code holds the 4f electrons of Tb in the core too, with an f projector that was set by agreement with VASP.", "With r²SCAN, VASP also relaxed the states that are stable or nearly so in a larger supercell, of 162 atoms whose images lie 14.3 Å apart, and corrected them likewise. That changed their energies by +0.38 eV at +3, +0.25 eV at +2, −0.25 eV at +1, −0.03 eV at 0 with the hole trapped and +0.01 eV at −1. The results include those changes, while the structures, the relaxation that follows a capture and any other state's energy are the first cell's. Counting from the valence-band top, the first cell alone gave (+3/+2) at 1.12 eV; (+2/0) unsettled at 1.43 eV; (0/−1) at 2.31 eV. A still larger cell might move (+3/+2) by up to as much again, either way.", "The level (+2/0) isn't settled, since if the localised hole comes out too deep, it comes out too near the valence band. The crossing (+2/−1) doesn't depend on that, and lies 1.64 eV above the valence-band top. At the level (0/−1) the hole is localised on a single O (one with 1 Ge and 1 Tb neighbours). Its energy is taken from the orbital that it empties, in the distorted cell with that orbital filled, since r²SCAN would spread it out, and moves with the valence-band top from r²SCAN to HSE06.", "At a charge of −1, it has 4 O at 2.14 Å, where Ge had 4 O at 1.75 Å, and lies 0.3 Å off the site. At a charge of +2, with one unpaired electron and 72% of the atoms' spin on one O, it has 5 O at 2.06 to 2.47 Å, where Ge had 4 O at 1.75 Å, and lies 1.9 Å off the site, and one O atom has moved 1.9 Å off its site. At a charge of +3, it has 6 O at 2.11 to 2.53 Å, where Ge had 4 O at 1.75 Å, and lies 2.1 Å off the site, and one O atom has moved 1.8 Å off its site. At a charge of 0 the defect has the localised hole. 84% of its orbital is on one O. The O's bond to Ge, of 1.72 Å, lengthens by 0.10 Å, and its bond to Tb, of 2.15 Å, lengthens by 0.20 Å.", "At a charge of +1 it or the atoms near it can rearrange, but the best such structure that was found misses being stable by 0.05 eV where it comes nearest: it has 5 O at 2.10 to 2.48 Å, where Ge had 4 O at 1.75 Å, and lies 1.5 Å off the site, and 2 O atoms have moved 1.0 to 1.2 Å off their sites.", "No figures are given for its capture of an electron at a charge of 0, since the larger supercell changed the energies of the two charges, but the atoms' relaxation between them was calculated only in the smaller one.", "At a charge of +3 and +2 at least one starting structure didn't settle, or rearranged the whole cell, and is left out. The 4f electrons of Tb are held in the core, so any band edge, level or trapping that they would bring is left out.", "By this method a hole also traps itself in the perfect crystal, by 0.81 eV, so no more than the rest of its depth binds it to the defect.", "These numbers aren't settled, and are only for information. Counted from the valence-band top, the runs put the level (+2/0) at 1.29 eV.", "The size correction reaches 2.0 eV in the first supercell, so the energy at a charge of +3 is less sure. At a charge of +3 it has moved so far that it is really an interstitial beside a vacancy. This Tb has no valence electron left to give once the defect's charge is −1, so at +3 the further holes are on the host's atoms, some of which may have formed a new bond. Only the nearest neighbours are listed, so longer bonds may be left out. HSE06 often makes so wide a gap too narrow, by a few tenths of an eV or, in the widest, by over 2 eV, so levels may lie further from one edge or both than is given, and one just inside the true gap may be missed. The edges' error also passes into the formation energies of charged states, and of those with a shallow or localised carrier.", "The remaining notes are on the crystal's structure and ground state.", "The crystal lies 58 meV per atom above another structure of this formula, one from the Materials Project in space group P4_2/mnm."]}, "run_times": {"this_property": ["Our DFT code, r²SCAN single point, 2 runs: 4 s (9 atoms, 100 k-points) and 48 s (72 atoms, 1 k-point) on 4 vCPUs.", "Our DFT code, r²SCAN single point, 6 runs (72 atoms, 1 k-point): from 15 s (charged cell) to 41 s (spin-polarised) on 16 vCPUs (Intel Xeon), summing to 2.5 min.", "Our DFT code, HSE06 single point with band energies (9 atoms, 4×4×4 k-mesh, bands at 3 k-points): 20 s on 16 vCPUs (AMD EPYC).", "Our DFT code, r²SCAN single point with band energies, 2 runs (9 atoms, 144 k-points): 5 s (bands at 4 k-points) and 8 s (bands at 18 k-points) on 4 vCPUs.", "Our DFT code, r²SCAN DFPT Γ-point phonons, permittivity and Born charges with their ground state (9 atoms, 100 k-points, 100-point k-mesh for the density and further k-points of its own for the field's response): 9 s on 16 vCPUs (AMD EPYC).", "pydefect, finite-size charge corrections, 39 runs: 2 to 3 s each on 4 vCPUs, summing to 87 s.", "Its runs, timed or not, include those on the perfect crystal, and any on an element, but not those behind its hull of competing phases."]}}